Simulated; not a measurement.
{"formula": "Ba2AuSi", "space_group": "R3m", "property": "relaxed structure and formation energy", "method": {"name": "r²SCAN+rVV10", "program": "dft", "known_error": "On layered crystals in our tests, it missed measured formation enthalpies by 0.08 eV per atom and volumes by 1.9% on average. Its competing phases and elements may have used any of our builds. Put on one zero, their energies agreed within 0.13 meV per atom in nine of ten, but about one magnetic run in fifty ended in another state."}, "notes": ["A learned potential took the relaxation's first steps, and DFT finished it. No distortion of lower symmetry was looked for, except any that an order of spins or orbitals brings, so the crystal may be unstable against one.", "In our tests the cohesive energies of 22 transition metals missed by 0.4 eV per atom on average, and a compound carries its elements' errors in proportion.", "The states at the Fermi level are averaged over about 0.1 eV.", "A label such as Ba1 counts that element's sites, in the structure's order.", "The formation energy is relative to bcc Ba, fcc Au and diamond Si."], "caution": "Some of these results are doubtful; see the notes after them.", "values": {"formation_energy_eV_per_atom": -0.574, "cohesive_energy_eV_per_atom": 3.84, "band_gap_eV": 0.0, "states_at_fermi_level_per_eV_per_atom": 0.46, "unenhanced_sommerfeld_coefficient_mJ_per_K2_per_mol_of_atoms": 1.08, "density_g_per_cm3": 5.43, "volume_Å3_per_atom": 38.2, "magnetic_order": "antiferromagnetic", "kind_of_order_is_decided_in_this_method": true, "net_moment_μB_per_formula_unit": 0.0, "dimensions_of_bonding": 2, "is_polar": true, "nearest_neighbours_Å": {"Au–Si": 2.61, "Ba–Si": 3.36, "Ba–Au": 3.37}, "neighbours": {"Ba1": "3 Au at 3.37 Å and 3 Si at 3.38 Å", "Ba2": "3 Si at 3.36 Å and 3 Au at 3.37 Å", "Au": "3 Si at 2.61 Å and 6 Ba at 3.37 Å", "Si": "3 Au at 2.61 Å and 6 Ba (3 at 3.36 and 3 at 3.38 Å)"}, "energy_above_hull_meV_per_atom": null}, "structure": {"cell": {"a": 4.517, "c": 25.947}, "sites": [["Ba", "3a", 0, 0, 0], ["Ba", "3a", 0, 0, 0.1647], ["Au", "3a", 0, 0, 0.4156], ["Si", "3a", 0, 0, 0.7495]], "relaxed_in": "r²SCAN+rVV10", "before_relaxation": {"source": "a calculated one from the Alexandria database", "space_group": "R3m", "cell": {"a": 4.48, "c": 26.729}, "sites": [["Ba", "3a", 0, 0, 0], ["Ba", "3a", 0, 0, 0.1701], ["Au", "3a", 0, 0, 0.4183], ["Si", "3a", 0, 0, 0.7521]]}}, "notes_on_the_results": {"notes": ["The energy above the hull has no value, since the competing phases weren't searched for spins that no one atom holds, which could lower them too. Nor were the elements, so the formation energy may be too low. The crystal's state without spin lies at least 94 meV per atom above the hull, by our list of measured and predicted phases in the same method, and perhaps much more.", "The strongest bonds, judged by their lengths, form layers, and the shortest contact between those is Ba–Ba at 5.09 Å.", "The spin density's absolute value adds up to 0.62 μB per formula unit, and the moments within atomic spheres, without their signs, to 0.05. Before it's relaxed, this state lies 9.3 meV per atom below the one without spin. Another pattern of the spins is too close in energy to rank, so the pattern is in doubt, and with it the bands near the Fermi level. DFT often gives a metal weak moments that the real one lacks, so this one's may not be real.", "In its magnetic order, a distortion strains the crystal by up to 2.0% and shifts atoms by up to 0.08 Å, which is averaged out in the structure that is given.", "Its bands and formation energy have no values with spin–orbit coupling, since the run with it ended with other moments than the run without, which may or may not be the coupling's doing. Those runs have no gap, with the coupling or without it."]}, "run_times": {"relaxation_and_ground_state": ["The learned potential PET-MAD, first guess at the structure, which DFT may not use (4 atoms): 9 s on 4 vCPUs (AMD EPYC).", "r²SCAN+rVV10 single point, 3 runs (4 atoms): from 10 s (256 k-points, light settings) to 18 s (256 k-points, spin-polarised, light settings) on 4 vCPUs (Intel Xeon), summing to 45 s.", "r²SCAN+rVV10 relaxation, 2 runs (4 atoms): 16 s (1,350 k-points, 6 steps) and 19 s (256 k-points, spin-polarised, 7 steps) on 16 vCPUs (AMD EPYC).", "r²SCAN+rVV10 single point, 17 runs: from 8 s (4 atoms, 128 k-points, spin-polarised, light settings) to 95 s (8 atoms, 64 k-points, spin-polarised, light settings) on 4 vCPUs (Intel Xeon), summing to 11 min.", "r²SCAN+rVV10 single point, 3 runs (8 atoms, spin-polarised): from 2.7 min to 6.0 min (both of those: 1,024 k-points) on 16 vCPUs (Intel Xeon), summing to 13 min.", "r²SCAN+rVV10 single point (8 atoms, 64 k-points, spin-polarised, light settings): 90 s on 4 vCPUs (Intel Xeon).", "r²SCAN+rVV10 relaxation (8 atoms, 140 k-points, spin-polarised, 8 steps): 3.2 min on 4 vCPUs (Intel Xeon).", "r²SCAN+rVV10 relaxation (8 atoms, 1,024 k-points, spin-polarised, 6 steps): 5.8 min on 16 vCPUs (Intel Xeon).", "r²SCAN+rVV10 single point with band energies (8 atoms, 1,024 k-points, bands at 218 k-points, spin-polarised): 2.4 min on 16 vCPUs (Intel Xeon).", "r²SCAN+rVV10 single point with density of states (8 atoms, 72 k-points, 576-point k-mesh for the density of states, spin-polarised): 2.9 min on 4 vCPUs (Intel Xeon).", "r²SCAN+rVV10+SOC single point with density of states (8 atoms, 72 k-points, 576-point k-mesh for the density of states): 9.5 min on 16 vCPUs (Intel Xeon).", "Together these used 9.6 vCPU-hours."]}}